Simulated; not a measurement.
{"formula": "AgScW2O8", "space_group": "C2/c", "property": "dielectric response", "method": {"name": "r²SCAN perturbation theory, at 0 K", "program": "dft", "known_error": "In our tests against measurements, in r²SCAN, electronic permittivities over 5, in transition metals' compounds, were typically 16% too high (12 crystals), and static ones under 20 in those compounds were 13% off (10, mostly measured at room temperature)."}, "notes": ["The indices and the reflectance, at normal incidence, hold well below the gap and above the vibrations, and the polarisability is by Clausius and Mossotti's relation. A single permittivity is a mean over directions, and the single index and the reflectance follow from the mean electronic permittivity. The principal indices are listed lowest first, and the birefringence is their spread.", "Tensors have x along a and y in the plane of a and b, and a Born tensor is that of the atom at its site's listed position, with a row for each direction of the field. An element's sites are numbered in the structure's order.", "The listed frequencies are harmonic, at Γ and transverse, with each degenerate set given once. Stability away from Γ wasn't calculated.", "The values leave out spin–orbit coupling.", "The remaining notes are on the crystal's structure and ground state.", "r²SCAN puts Cu's and Ag's filled d levels too high, so such a compound's gap is typically 0.8 to 1.5 eV too narrow, and can close."], "caution": "Some of these results are doubtful; see the notes after them.", "values": {"static_permittivity": 16.4, "electronic_permittivity": 5.18, "ionic_permittivity": 11.2, "refractive_index": 2.27, "principal_refractive_indices": [2.193, 2.291, 2.338], "birefringence": 0.144, "reflectance_below_the_gap": 0.152, "electronic_polarisability_Å3_per_formula_unit": 20.5, "static_permittivity_tensor": [[16.6, 0, 1.2], [0, 13.4, 0], [1.2, 0, 19.3]], "electronic_permittivity_tensor": [[5.3, 0, 0.09], [0, 4.81, 0], [0.09, 0, 5.42]], "born_charges_e": [{"site": "Ag", "mean": 1.36, "tensor": [[1.57, 0, -0.03], [0, 1.28, 0], [0, 0, 1.22]]}, {"site": "Sc", "mean": 5.0, "tensor": [[6.0, 0, 0.31], [0, 4.39, 0], [0.08, 0, 4.61]]}, {"site": "W", "mean": 6.29, "tensor": [[5.58, 0, 0.04], [0.61, 5.89, -0.31], [0.37, 0.35, 7.41]]}, {"site": "O1", "mean": -2.34, "tensor": [[-2.78, -1.09, -1.46], [-1.26, -1.86, -0.75], [-1.5, -0.63, -2.37]]}, {"site": "O2", "mean": -2.23, "tensor": [[-2.54, 1.73, -0.42], [1.63, -2.74, 0.39], [-0.72, 0.52, -1.41]]}, {"site": "O3", "mean": -2.55, "tensor": [[-2.48, -0.79, 1.13], [-0.7, -2.01, -0.3], [1.22, -0.33, -3.15]]}, {"site": "O4", "mean": -2.36, "tensor": [[-1.56, 0.11, 0.58], [0.12, -2.13, 1.2], [0.6, 1.52, -3.39]]}], "infrared_active_frequencies_cm-1": [89, 96, 108, 118, 149, 174, 178, 218, 236, 242, 244, 255, 256, 260, 294, 302, 324, 327, 341, 375, 406, 429, 451, 511, 527, 563, 659, 674, 678, 758, 873, 887, 887], "permittivity_that_each_adds": [0.09, 0.59, 0.09, 0.05, 0.07, 0.07, 0.29, 0.93, 0.08, 1.43, 0.0, 0.96, 0.04, 0.72, 0.01, 1.8, 0.16, 0.0, 0.51, 0.19, 0.24, 0.22, 0.21, 0.07, 0.68, 0.61, 0.03, 0.05, 0.36, 0.59, 0.05, 0.01, 0.0], "other_optical_frequencies_cm-1": [57, 64, 74, 90, 104, 108, 115, 145, 153, 178, 209, 222, 236, 246, 246, 282, 293, 306, 327, 353, 356, 377, 388, 405, 434, 436, 494, 548, 604, 651, 672, 690, 761, 768, 875, 908], "highest_polar_longitudinal_frequency_cm-1": 912}, "structure": {"cell": {"a": 9.889, "b": 11.851, "c": 5.044, "beta": 90.28}, "sites": [["Ag", "4e", 0, 0.1498, 0.25], ["Sc", "4e", 0, 0.6675, 0.25], ["W", "8f", 0.246, 0.4111, 0.2594], ["O", "8f", 0.1197, 0.3279, 0.0941], ["O", "8f", 0.135, 0.1932, 0.638], ["O", "8f", 0.138, 0.4387, 0.5722], ["O", "8f", 0.1575, 0.0398, 0.0387]], "relaxed_in": "r²SCAN", "starting_structure": "a guess, made by putting other elements into another crystal's structure, and relaxing or resizing it with learned potentials"}, "ground_state": {"method": "r²SCAN", "program": "dft", "energy_above_hull_meV_per_atom": 0, "magnetic_order": "none"}, "notes_on_the_results": {"notes": ["The k-mesh may be coarse for the vibrations. It wasn't refined further, since a small error in their forces would change the static permittivity by under 4%.", "Of the 11.2 that the ions add to the mean permittivity, 1.80 comes from the vibration at 302 cm⁻¹ (kinetic energy 52% O and 46% Sc), 1.43 from that at 242 cm⁻¹ (74% O and 16% W) and 0.96 from that at 255 cm⁻¹ (83% O and 11% W). The lowest vibration that adds 0.1 or more is at 96 cm⁻¹ (76% Ag, 12% W and 12% O), and adds 0.59. The polar vibrations' mean frequency, weighted by what each adds and taken over inverse squares, is 237 cm⁻¹. That leaves out those under 96 cm⁻¹, which together add only 0.09.", "The lowest optical vibration's kinetic energy is 61% Ag and 29% W, and the highest one's 97% O.", "The structure's symmetry forbids piezoelectricity."]}, "run_times": {"this_property": ["r²SCAN DFPT Γ-point phonons, permittivity and Born charges with their ground state (24 atoms, 54 k-points, further k-points of its own for the field's response): 90 s on 16 vCPUs (Intel Xeon)."]}}